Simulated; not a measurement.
{"formula": "LaPtSbO6", "space_group": "P312", "property": "Raman spectrum", "method": {"name": "harmonic modes at Γ, from force constants, Born charges and Raman tensors by perturbation theory in r²SCAN, with Placzek's formula for a powder's areas at 532 nm and 300 K, off resonance", "program": "The DFT code, with our own scripts for the modes, their symmetries and their areas", "known_error": "In our tests on 40 insulators, half of 110 measured Raman lines were met within 1.4%, and nine in ten within 7%; the line of largest area was the one that is measured strongest in 8 of 10 crystals (whose spectra we took from memory), and no efficiency was set against a measured one."}, "notes": ["Strongest means of largest area. Widths aren't calculated, and a narrow line may stand taller.", "Only a few kinds of bond are examined in naming a mode's motion, so it may also stretch others.", "The values leave out spin–orbit coupling.", "The remaining notes are on the crystal's structure and ground state.", "In our tests on compounds of Rh, Ir, Pd, Pt or Au with oxygen or a halogen, the gap in r²SCAN was typically 30 to 50% narrower than HSE06's, which may itself be too wide."], "caution": "Some of these results are doubtful; see the notes after them.", "values": {"lines_allowed_by_symmetry": 11, "strongest_line_cm-1": 678, "strongest_line_percent_of_area": 40, "strongest_line_efficiency_1e-9_per_cm_per_sr": 370, "total_efficiency_1e-9_per_cm_per_sr": 950, "lines": [{"frequency_cm-1": 119, "symmetry": "E", "area_percent_of_strongest": "<1", "kinetic_energy_and_motion": "La 74%"}, {"frequency_cm-1": 228, "symmetry": "E", "area_percent_of_strongest": 19, "kinetic_energy_and_motion": "O 83%"}, {"frequency_cm-1": 282, "symmetry": "E", "area_percent_of_strongest": 12, "kinetic_energy_and_motion": "Sb 53%, O 25%, Pt 22%"}, {"frequency_cm-1": 305, "symmetry": "E", "area_percent_of_strongest": 5, "kinetic_energy_and_motion": "O 89%"}, {"frequency_cm-1": 332, "symmetry": "A1", "area_percent_of_strongest": 3, "kinetic_energy_and_motion": "O 100%"}, {"frequency_cm-1": 497, "symmetry": "E", "area_percent_of_strongest": "<1", "kinetic_energy_and_motion": "O 90%; stretches Pt–O"}, {"frequency_cm-1": 522, "symmetry": "E", "area_percent_of_strongest": 2, "kinetic_energy_and_motion": "O 94%; stretches Sb–O"}, {"frequency_cm-1": 591, "symmetry": "A1", "area_percent_of_strongest": 2, "kinetic_energy_and_motion": "O 100%; stretches Pt–O and Sb–O"}, {"frequency_cm-1": 592, "symmetry": "E", "area_percent_of_strongest": 57, "kinetic_energy_and_motion": "O 99%; stretches Pt–O"}, {"frequency_cm-1": 624, "symmetry": "E", "area_percent_of_strongest": 53, "kinetic_energy_and_motion": "O 96%; stretches Sb–O"}, {"frequency_cm-1": 678, "symmetry": "A1", "area_percent_of_strongest": 100, "kinetic_energy_and_motion": "O 100%"}], "optical_modes_by_where_symmetry_allows_them": {"Raman": "3A1", "infrared": "5A2", "Raman and infrared": "8E"}, "mean_electronic_permittivity": 4.53}, "structure": {"cell": {"a": 5.274, "c": 5.214}, "sites": [["La", "1a", 0, 0, 0], ["Pt", "1d", "1/3", "2/3", 0.5], ["Sb", "1f", "2/3", "1/3", 0.5], ["O", "6l", 0.3657, 0.0026, 0.2899]], "relaxed_in": "r²SCAN", "starting_structure": "a calculated one, made by putting other elements into a structure from the Materials Project or the Crystallography Open Database and relaxing it with the learned potential PET-OMat"}, "ground_state": {"method": "r²SCAN", "program": "dft", "energy_above_hull_meV_per_atom": 0, "magnetic_order": "none"}, "notes_on_the_results": {"notes": ["In the vibration at 678 cm⁻¹, with the largest move of an atom taken as 0.1 Å, the first-order changes of length include +0.07 Å for Sb–O (2.00 Å long), +0.06 Å for Pt–O (2.02 Å long) and −0.10 Å for La–O (2.44 Å long).", "With a least direct gap of only 2.91 eV in r²SCAN, the Raman strengths are rough, and in our test a gap of 1.2 eV gave ZnO the wrong strongest line. They grow fast as a gap narrows, so any error in the gap shows in them, and a laser of 2.33 eV that is near the real gap, or above it, gives other strengths, by resonance.", "Polar modes are given at their transverse frequencies, with only the Raman area that is scattered within about 15 cm⁻¹ of those. Their longitudinal and oblique waves scatter at other frequencies, up to 685 cm⁻¹, and are left out of the lines, the total and the shares.", "A separate calculation of its harmonic spectrum, by frozen waves, found no imaginary mode at its own wavevectors."]}, "run_times": {"this_property": ["r²SCAN DFPT Γ-point phonons, permittivity and Born charges with their ground state (9 atoms, 5×5×5 k-mesh, further k-points of its own for the field's response): 17 s on 16 vCPUs (AMD EPYC).", "r²SCAN DFPT Raman tensors and χ⁽²⁾ with their ground state (9 atoms, 5×5×5 k-mesh, further k-points of its own for the field's response): 34 s on 16 vCPUs (AMD EPYC).", "Together these used 14 vCPU-minutes."]}}